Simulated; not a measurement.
{"formula": "Nb2Co6B", "space_group": "Fm-3m", "property": "magnetic moments under pressure", "method": {"name": "r²SCAN, from cells of slightly less and more volume with the shape and atoms relaxed, at 0 K", "program": "dft", "known_error": "In our tests of r²SCAN on three strongly magnetic metals, the net moment's fall with pressure was within 12% of the measured one in two of them, but three times too small in YFe₂, and in 29 crystals whose d ln m/d ln V was 1 or more, another meta-GGA found no magnetic order in half, and typically differed by a factor of two in the rest."}, "notes": ["The remaining notes are on the crystal's structure and ground state.", "r²SCAN puts the magnetic metals Cr, Fe and Co too low in energy beside many of their compounds, so one that has been made can seem unstable, most of all where that element is among its competing phases.", "r²SCAN can give a metal moments that are too large, or that the real one lacks, and can choose the wrong order."], "caution": "The crystal's structure or ground state is in some doubt; see the notes after the results.", "values": {"log_moment_slope_with_log_volume": 6.37, "hydrostatic_bulk_modulus_GPa": 216}, "structure": {"cell": {"a": 7.386}, "sites": [["Nb", "8c", 0.25, 0.25, 0.25], ["Co", "24e", 0.2602, 0, 0], ["B", "4a", 0, 0, 0]], "relaxed_in": "r²SCAN", "starting_structure": "a calculated one from the Open Quantum Materials Database"}, "ground_state": {"method": "r²SCAN", "program": "dft", "energy_above_hull_meV_per_atom": 113, "magnetic_order": "antiferromagnetic", "kind_of_order_is_decided_in_this_method": false}, "notes_on_the_results": {"notes": ["With 2% less and more volume (steps of 0.02 in ln V), and the shape and atoms relaxed, in the same magnetic order, the pressure changes by +4.55 and −4.10 GPa, which is a bulk modulus of 216 GPa.", "The integral of the spin density's size, which is 0.53 μB per atom, changes by −12.86% when squeezed and by +12.60% when stretched, so d ln m/d ln V is 6.37.", "The remaining notes are on the crystal's structure and ground state.", "The magnetic order is undecided, since the lowest states are too close to rank with confidence.", "In its magnetic order, a distortion strains the crystal by up to 1.1% and shifts atoms by up to 0.01 Å, which is averaged out in the structure that is given."]}, "run_times": {"this_property": ["r²SCAN relaxation in a fixed cell, 5 runs (9 atoms, 1,024 k-points, spin-polarised): from 22 s (1 step) to 54 s (3 steps) on 16 vCPUs (AMD EPYC), summing to 3.1 min."]}}